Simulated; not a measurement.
{"formula": "TiSn2Se6", "space_group": "C2/m", "property": "one free layer's structure and bands, and the energy to peel it off the crystal", "method": {"name": "r²SCAN+rVV10, with HSE06 for the gap that is marked so", "program": "dft", "known_error": "In our tests its exfoliation energies lay within the wide scatter of measurements for three crystals and 35% under the one measurement for a fourth, the gaps of 11 monolayers were on average a fifth narrower than tunnelling spectra give on a substrate (which itself narrows them), and the ionisation energies of three dichalcogenides were within 0.15 eV of the usual values on a substrate, so that with the narrow gaps their affinities came out 0.4 to 0.6 eV too large, while wide-gap BN's ionisation energy was 1.5 eV too small. Those tests were all without HSE06."}, "notes": ["Here k is in the reciprocal vectors of the layer's cell.", "The layer's other figures leave out spin–orbit coupling.", "The shortest contact between the crystal's layers is Se–Se.", "The layer was relaxed with about 14 Å of vacuum between its images, keeping its symmetry, and wasn't tested for distortions or unstable vibrations. Its cell is converged to about 0.3% by its stress, with any steps made between relaxations in fixed cells.", "The space group and the ground state are the bulk crystal's, as are the sizes of the errors in the later notes, though their warnings about the method hold for the layer too."], "caution": "Some of these results are doubtful; see the notes after them.", "values": {"exfoliation_energy_meV_per_Å2": 17.1, "exfoliation_energy_meV_per_atom": 70, "exfoliation_energy_from_a_better_stacking_meV_per_Å2": 17.7, "layer_band_gap_eV": 0.28, "layer_gap_is_direct": false, "layer_least_direct_gap_eV": 0.78, "layer_valence_top_at": "k = (0, 0.5)", "layer_conduction_bottom_at": "k = (0.5, 0)", "layer_band_gap_hse06_eV": 0.69, "layer_band_gap_with_spin_orbit_eV": 0.27, "layer_ionisation_energy_eV": 6.0, "layer_electron_affinity_eV": 5.72, "layer_magnetic_order": "none", "layer_thickness_between_outermost_nuclei_Å": 3.16, "layer_strain_when_freed_percent": -0.2, "layer_spacing_in_the_crystal_Å": 6.24, "shortest_contact_between_layers_Å": 3.75}, "structure": {"free_layer": {"layer_group_in_its_standard_setting": "c2/m11", "cell": {"a": 3.73, "b": 9.979, "gamma": 100.77}, "columns": ["element", "x", "y", "height_Å"], "atoms": [["Ti", 0.0, 0.0, 0.0], ["Sn", 0.3349, 0.6697, -0.009], ["Sn", 0.6651, 0.3303, 0.009], ["Se", 0.2208, 0.4416, -1.582], ["Se", 0.8932, 0.7864, -1.554], ["Se", 0.55, 0.0999, -1.503], ["Se", 0.4501, 0.9001, 1.503], ["Se", 0.1068, 0.2136, 1.554], ["Se", 0.7792, 0.5584, 1.582]], "relaxed_in": "r²SCAN+rVV10"}, "bulk_crystal": {"cell": {"a": 16.615, "b": 3.737, "c": 7.603, "beta": 103.9}, "sites": [["Ti", "2a", 0, 0, 0], ["Sn", "4i", 0.3343, 0, 0.6704], ["Se", "4i", 0.1618, 0, 0.0748], ["Se", "4i", 0.1647, 0, 0.5826], ["Se", "4i", 0.4969, 0, 0.2339]], "relaxed_in": "r²SCAN+rVV10", "starting_structure": "a calculated one from the Alexandria database"}}, "ground_state": {"method": "r²SCAN+rVV10", "program": "dft", "energy_above_hull_meV_per_atom": 53, "magnetic_order": "none"}, "notes_on_the_results": {"notes": ["Those differ slightly, which adds to the error of any difference between the runs, and can by itself fail a check.", "By an estimate from runs of rigid layers, the crystal would gain 0.6 meV/Å² by sliding its layers to another stacking.", "Where the edges lie is less sure than the gap, since other valleys may come close.", "In HSE06, by the DFT code, at the same positions and without spin–orbit coupling, the layer's gap is 0.69 eV, indirect by 0.59 eV. The crystal's gap in HSE06 is 0.57 eV.", "In the DFT code's r²SCAN+rVV10, the layer's gap is 0.27 eV with spin–orbit coupling and 0.28 eV without.", "The remaining notes are on the crystal's structure and ground state.", "In r²SCAN+rVV10, a gap as narrow as this crystal's is often half the real one, or less."]}, "run_times": {"this_property": ["r²SCAN+rVV10 single point, 9 runs (9 atoms, 216 k-points): 10 to 16 s each on 16 vCPUs (AMD EPYC), summing to 1.9 min.", "r²SCAN+rVV10 single point, 2 runs (9 atoms, 36 k-points, cell with vacuum): 14 to 21 s each on 4 vCPUs (AMD EPYC).", "r²SCAN+rVV10 relaxation in a fixed cell, 4 runs (9 atoms, 36 k-points, cell with vacuum): from 7 s to 13 s (both of those: 4 steps) on 16 vCPUs (AMD EPYC), summing to 44 s.", "r²SCAN+rVV10 single point with band energies, 4 runs (9 atoms, 36 k-points, cell with vacuum): from 11 s to 18 s (both of those: bands at 74 k-points) on 16 vCPUs (AMD EPYC), summing to 56 s.", "HSE06 single point with band energies (9 atoms, 20 k-points, bands at 3 k-points): 35 s on 32 vCPUs (AMD EPYC).", "HSE06 single point with band energies (9 atoms, 80 k-points, bands at 4 k-points): 45 s on 16 vCPUs (AMD EPYC).", "HSE06 single point (9 atoms, 20 k-points): 23 s on 32 vCPUs (AMD EPYC).", "HSE06 single point (9 atoms, 80 k-points): 2.1 min on 16 vCPUs (AMD EPYC).", "r²SCAN+rVV10 single point with band energies, 2 runs (9 atoms, 36 k-points, cell with vacuum): 12 s (bands at 30 k-points) and 18 s (bands at 63 k-points) on 16 vCPUs (AMD EPYC).", "r²SCAN+rVV10 single point (9 atoms, 20 k-points): 12 s on 4 vCPUs (AMD EPYC).", "r²SCAN+rVV10+SOC single point with band energies (9 atoms, 20 k-points, bands at 12 k-points): 18 s on 16 vCPUs (AMD EPYC).", "Together these used 2.5 vCPU-hours."]}}